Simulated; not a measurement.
{"formula": "ScNi6Ge6", "space_group": "P6/mmm", "property": "relaxed structure and formation energy", "method": {"name": "r²SCAN", "program": "dft", "known_error": "On alloys and other crystals with few anions or none in our tests, it missed measured formation enthalpies by 0.05 eV per atom and volumes by 1.5% on average. Its competing phases and elements may have used any of our builds. Put on one zero, their energies agreed within 0.13 meV per atom in nine of ten, but about one magnetic run in fifty ended in another state."}, "notes": ["A learned potential took the relaxation's first steps, and DFT finished it. No distortion of lower symmetry was looked for, except any that an order of spins or orbitals brings, so the crystal may be unstable against one.", "The hull is built from a list of measured and predicted phases of these elements, in the same method. Most of those were relaxed by a learned potential and then loosely by DFT, which in a few left the potential's cell as it was.", "In our tests the cohesive energies of 22 transition metals missed by 0.4 eV per atom on average, and a compound carries its elements' errors in proportion.", "The states at the Fermi level are averaged over about 0.1 eV.", "A label such as Sc1 counts that element's sites, in the structure's order.", "The formation energy is relative to hcp Sc (ferromagnetic in r²SCAN, unlike the real metal; the moments lower that metal by about 40 meV per Sc atom), ferromagnetic fcc Ni and diamond Ge."], "values": {"formation_energy_eV_per_atom": -0.363, "energy_above_hull_meV_per_atom": 41, "cohesive_energy_eV_per_atom": 4.61, "band_gap_eV": 0.0, "states_at_fermi_level_per_eV_per_atom": 0.3, "unenhanced_sommerfeld_coefficient_mJ_per_K2_per_mol_of_atoms": 0.71, "density_g_per_cm3": 8.04, "volume_Å3_per_atom": 13.23, "magnetic_order": "none", "dimensions_of_bonding": 3, "is_polar": false, "nearest_neighbours_Å": {"Ni–Ge": 2.41, "Ge–Ge": 2.44, "Sc–Ge": 2.64}, "neighbours": {"Sc1 and Sc2": "8 Ge at 2.64 to 2.92 Å and 12 Ni at 3.17 to 3.20 Å", "Ni1 and Ni2": "6 Ge at 2.41 to 2.64 Å, 4 Ni at 2.53 Å and 2 Sc at 3.17 to 3.20 Å [distorted icosahedron]", "Ge1": "6 Ni at 2.41 Å", "Ge2": "6 Ni at 2.45 Å, 3 Ge at 2.89 Å and 3 Sc at 2.92 Å", "Ge3 and Ge4": "1 Ge at 2.44 to 2.46 Å, 6 Ni at 2.62 to 2.64 Å and 1 Sc at 2.64 to 2.65 Å", "Ge5": "6 Ni (2 at 2.42 and 4 at 2.44 Å), 1 Sc at 2.90 Å and 3 Ge (2 at 2.90 and 1 at 2.95 Å)", "Ge6": "6 Ni (4 at 2.41 and 2 at 2.43 Å), 3 Ge (1 at 2.89 and 2 at 2.95 Å) and 2 Sc at 2.91 Å"}, "lowest_mixture_of_other_formulas": [{"formula": "NiGe", "space_group": "Pnma", "share_of_atoms": 0.718, "formation_energy_eV_per_atom": -0.263, "structure_is_from": "the Materials Project"}, {"formula": "Sc3Ni4Ge4", "space_group": "Immm", "share_of_atoms": 0.282, "formation_energy_eV_per_atom": -0.764, "structure_is_from": "the Materials Project"}], "energy_above_that_mixture_meV_per_atom": 41}, "measured": ["Measured at an unlisted temperature: a = 10.152 Å and c = 7.813 Å (Buchholz and Schuster, Zeitschrift für anorganische und allgemeine Chemie 482, 40, 1981; COD 1535635). The relaxed volume is 1.4% smaller. In the measured cell, the relaxed fractional coordinates put every atom within 0.13 Å of its measured place. One Ge atom's 6 nearest Ni in the measured crystal lie at a mean of 2.50 Å, and in the relaxed one the same atoms lie at a mean of 2.62 Å. One Ge atom's 2 nearest Ge in the measured crystal lie at a mean of 2.85 Å, and in the relaxed one the same atoms lie at a mean of 2.95 Å. Either the calculation or the measurement may be at fault, since published coordinates are often much less sure than the cell.", "Measured: density 7.72 g/cm³.", "Measured: volume 13.41 Å³/atom (diffraction)."], "structure": {"cell": {"a": 10.13, "c": 7.74}, "sites": [["Sc", "1a", 0, 0, 0], ["Sc", "3g", 0.5, 0, 0.5], ["Ni", "12n", 0.25, 0, 0.2535], ["Ni", "12o", 0.25, 0.5, 0.2467], ["Ge", "2c", "1/3", "2/3", 0], ["Ge", "2d", "1/3", "2/3", 0.5], ["Ge", "2e", 0, 0, 0.3424], ["Ge", "6i", 0.5, 0, 0.1592], ["Ge", "6l", 0.1655, 0.331, 0], ["Ge", "6m", 0.1684, 0.3368, 0.5]], "relaxed_in": "r²SCAN", "before_relaxation": {"source": "a measured one from the Crystallography Open Database", "space_group": "P6/mmm", "cell": {"a": 10.152, "c": 7.813}, "sites": [["Sc", "1a", 0, 0, 0], ["Sc", "3g", 0.5, 0, 0.5], ["Ni", "12n", 0.238, 0, 0.258], ["Ni", "12o", 0.2465, 0.493, 0.25], ["Ge", "2c", "1/3", "2/3", 0], ["Ge", "2d", "1/3", "2/3", 0.5], ["Ge", "2e", 0, 0, 0.34], ["Ge", "6i", 0.5, 0, 0.158], ["Ge", "6l", 0.16, 0.32, 0], ["Ge", "6m", 0.162, 0.324, 0.5]]}}, "notes_on_the_results": {"notes": ["Another structure of this formula, in space group P6/mmm too but with its atoms arranged differently, lies 6 meV per atom above the crystal.", "The relaxed crystal is itself among the listed phases, one from the Materials Project, and the Materials Project or the COD lists a sample in its space group.", "No lower state came from starting with parallel spins."]}, "run_times": {"relaxation_and_ground_state": ["The learned potential PET-OMat, first guess at the structure, which DFT may not use (52 atoms): 12 s on 4 vCPUs (AMD EPYC).", "r²SCAN single point, 5 runs (52 atoms): from 18 s (3×3×3 k-mesh, spin-polarised) to 55 s (80 k-points, spin-polarised, light settings) on 16 vCPUs, summing to 3.1 min.", "r²SCAN relaxation (52 atoms, 80 k-points, 5 steps): 24 s on 16 vCPUs (AMD EPYC).", "r²SCAN single point with band energies (52 atoms, 80 k-points, bands at 64 k-points): 60 s on 16 vCPUs (Intel Xeon).", "Together these used 74 vCPU-minutes."]}}